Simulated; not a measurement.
{"material": "amorphous Ga₉Se₉₁", "family": "infrared chalcogenide glasses", "design": {"base": "Se", "second": "Ga", "second_percent": 9, "third": null, "third_percent": 0, "fourth": null, "fourth_percent": 0}, "nominal_atomic_percent": {"Ga": 9.0, "Se": 91.0}, "method": "One cell of this glass, which learned potentials quenched from the melt and DFT then relaxed. One cell's values scatter about the glass's. The melts were cooled under a load, which was chosen to bring six trial glasses near their measured densities. So fast a quench leaves more disorder than a real glass has, and the composition may really crystallise or unmix. VASP then calculated the cells in r²SCAN+rVV10 at one k-point, without spin. A cell counts as relaxed if no force is over 0.15 eV/Å. A learned potential proposes how the ions follow a strain or a field, and directions in which it slides are pinned. That can leave one cell's modulus a fifth too high. The moduli are Voigt's averages, an upper bound. Neighbours are counted within 0.4 Å of the sum of their covalent radii but not across four-membered rings, and their means are over the atoms. The mean bond length averages each kind of bond's median. The formation energy is from the elements' crystals and molecules, whose runs had their own cutoff and k-meshes, with no correction. The electrons' responses are plain r²SCAN's. The spectrum is of independent electrons on a finer mesh, with the empty bands raised by HSE06's shift. Tauc's line is fitted where α is 100,000 to 400,000 per cm. The index is at 1550 nm, from that spectrum alone. The index leaves out the defects' absorption, below the Tauc gap or under 0.25 eV in r²SCAN. A nearly gapless cell's index can be a fifth from the others'.", "check_against_measurements": {"summary": "Against measurements on chalcogenide films and glasses, this method's mean error, and its root-mean-square error in a change, were: density 3% low and 4% (32 cases, and 1 with no value); Young's modulus 14% low and 20% (32 cases); index 7% high and 11% (18 cases); dielectric constant κ 4% high and 24% (8 cases, and 2 with no value); Tauc gap 22% low and 29% (27 cases). Over amorphous materials of all sorts, they were 1% high and 2% for 50 bond lengths, and 1% high and 13% for 53 coordination numbers. Between like materials the Tauc gap did no better than predicting no change. There were too few cases to judge dielectric constant κ. No formation energy or thermal conductivity was compared.", "properties": {"density": {"bar": "met", "least_change_taken_as_resolved": "10%"}, "Young's modulus": {"bar": "missed, with an error in a change of 20%, against a bar of 13% and 44% for predicting no change", "least_change_taken_as_resolved": "22%"}, "refractive index": {"bar": "missed, with an error in a change of 11%, against a bar of 3.5% and 22% for predicting no change", "least_change_taken_as_resolved": "13%"}, "mean bond length": {"bar": "missed, with an error in a change of 2.7% among films, against a bar of 2% and 22% for predicting no change", "least_change_taken_as_resolved": "4%"}, "mean coordination number": {"bar": "missed, with an error in a change of 13% (15% among films), against a bar of 10% and 69% for predicting no change", "least_change_taken_as_resolved": "17%"}}, "failed": {"Tauc gap, between like materials": "an error in a change of 29%, against a bar of 9% and 24% for predicting no change"}}, "atoms_in_the_cell": {"Ga": 8, "Se": 89}, "density_g_per_cm3": 4.375, "youngs_modulus_gpa": 15.327, "mean_coordination": 2.227, "mean_bond_length_angstrom": 2.371, "formation_energy_ev_per_atom": -0.043, "bulk_modulus_gpa": 11.761, "shear_modulus_gpa": 5.974, "failures": [], "structure_from_the_learned_potential": {"cubic_cell_side_angstrom": 14.283, "positions_angstrom": {"Ga": [[12.608, 3.664, 10.514], [9.853, 1.336, 10.251], [4.505, 5.066, 8.333], [6.945, 2.232, 8.281], [1.569, 2.682, 8.884], [3.057, 3.407, 5.423], [0.975, 5.817, 6.902], [6.677, 3.729, 5.245]], "Se": [[12.818, 12.788, 0.199], [9.633, 10.118, 6.899], [6.735, 1.757, 12.628], [2.813, 1.836, 10.855], [0.996, 0.757, 11.864], [14.14, 8.69, 8.592], [10.757, 8.168, 10.014], [5.434, 12.28, 4.598], [6.861, 10.455, 12.04], [3.959, 9.313, 5.21], [8.449, 14.259, 4.087], [9.787, 10.294, 10.484], [10.931, 1.504, 5.995], [6.691, 6.731, 12.066], [3.945, 1.878, 0.209], [1.079, 10.485, 0.046], [11.289, 1.809, 14.042], [13.729, 4.279, 1.886], [11.286, 13.876, 11.003], [4.426, 5.429, 1.002], [3.299, 12.935, 4.891], [6.921, 8.64, 13.448], [2.176, 10.753, 5.415], [10.652, 9.7, 0.443], [6.384, 1.555, 6.078], [8.475, 5.287, 2.636], [13.708, 12.826, 5.781], [6.453, 12.245, 6.799], [9.131, 7.897, 6.315], [11.479, 13.249, 8.722], [10.913, 11.722, 13.575], [0.293, 14.13, 4.009], [12.929, 11.448, 8.786], [9.222, 2.207, 1.027], [11.988, 11.652, 4.721], [8.77, 4.05, 8.083], [11.51, 6.629, 3.989], [0.812, 12.391, 9.133], [6.577, 3.852, 2.864], [3.983, 13.373, 9.239], [3.508, 7.239, 14.137], [5.461, 3.4, 9.729], [4.33, 10.474, 1.715], [7.907, 0.374, 9.403], [9.468, 12.916, 2.397], [0.078, 2.104, 4.707], [1.219, 11.623, 11.298], [13.113, 9.958, 3.544], [10.324, 3.391, 11.295], [0.291, 8.549, 1.151], [7.936, 3.464, 13.938], [12.54, 2.928, 3.374], [6.265, 13.555, 1.021], [3.834, 3.965, 13.472], [13.58, 1.899, 9.266], [4.748, 11.434, 8.124], [4.031, 1.933, 3.742], [10.4, 7.053, 12.026], [12.208, 0.426, 1.446], [2.303, 11.642, 1.648], [4.651, 11.427, 12.409], [2.401, 1.658, 6.916], [4.781, 5.091, 5.932], [0.075, 2.318, 13.389], [3.834, 8.563, 2.98], [1.559, 8.167, 7.11], [1.41, 4.992, 4.725], [7.557, 11.751, 1.688], [11.902, 8.166, 13.452], [13.179, 8.042, 4.901], [9.661, 13.772, 6.015], [2.384, 9.599, 10.978], [2.1, 5.046, 8.936], [7.617, 14.079, 13.366], [12.209, 6.104, 1.843], [12.554, 5.802, 9.389], [7.843, 7.549, 2.713], [5.359, 13.265, 11.153], [7.228, 7.998, 4.926], [1.184, 6.888, 14.022], [2.422, 1.976, 1.98], [4.629, 7.059, 11.021], [10.839, 2.538, 8.05], [8.215, 10.433, 8.747], [12.931, 5.317, 7.125], [0.645, 8.046, 10.713], [8.813, 4.689, 5.821], [5.229, 7.303, 8.78], [14.196, 4.313, 12.209]]}}, "structure_relaxed_by_dft": {"cubic_cell_side_angstrom": 14.226, "positions_angstrom": {"Ga": [[12.912, 3.713, 10.412], [10.098, 1.417, 9.972], [4.639, 5.241, 8.156], [7.032, 2.274, 8.168], [1.794, 2.869, 8.687], [3.138, 3.601, 5.16], [1.0, 5.913, 6.729], [6.709, 3.68, 5.033]], "Se": [[12.786, 12.621, 14.014], [9.585, 9.903, 7.141], [7.144, 2.041, 12.443], [3.126, 2.195, 10.663], [1.431, 0.915, 11.737], [13.107, 8.011, 8.932], [10.349, 6.933, 10.981], [5.638, 11.347, 5.365], [7.051, 10.721, 12.008], [3.409, 8.678, 5.701], [8.264, 0.006, 4.218], [10.18, 9.275, 10.705], [11.214, 0.853, 6.108], [6.578, 7.025, 11.977], [4.243, 2.349, 0.02], [2.163, 11.028, 0.015], [11.52, 1.777, 13.852], [13.722, 3.956, 1.805], [11.57, 13.882, 10.696], [4.248, 6.01, 0.861], [3.687, 12.456, 5.302], [6.639, 8.896, 13.391], [2.032, 10.509, 5.66], [9.929, 10.274, 0.441], [6.297, 1.564, 6.026], [8.357, 5.459, 2.543], [13.714, 12.631, 5.579], [6.331, 11.448, 7.708], [9.337, 7.747, 6.232], [10.726, 12.423, 9.085], [10.762, 11.827, 13.12], [0.55, 13.963, 3.956], [12.658, 11.167, 8.295], [9.561, 2.383, 1.003], [11.889, 11.629, 4.454], [8.941, 3.949, 7.729], [11.946, 6.772, 3.544], [0.354, 12.255, 9.037], [6.457, 3.982, 2.668], [3.69, 13.369, 9.204], [3.317, 7.73, 13.837], [5.63, 3.62, 9.596], [4.622, 9.729, 2.457], [7.996, 0.5, 9.448], [9.192, 12.661, 2.623], [0.119, 1.923, 4.715], [0.613, 11.376, 11.202], [13.029, 10.353, 2.82], [10.664, 3.408, 11.22], [0.24, 9.718, 0.136], [8.267, 3.677, 13.91], [12.494, 2.714, 3.382], [6.231, 14.034, 1.014], [3.846, 4.406, 13.288], [13.823, 1.994, 9.095], [4.276, 11.185, 8.761], [4.045, 1.997, 3.544], [9.848, 6.74, 13.288], [12.305, 0.223, 1.237], [3.004, 11.415, 2.169], [4.7, 11.403, 12.236], [2.519, 1.849, 6.69], [4.919, 5.185, 5.772], [0.177, 2.347, 13.156], [3.412, 7.96, 3.41], [0.567, 8.299, 7.379], [1.542, 5.289, 4.51], [7.11, 12.02, 1.728], [11.205, 8.32, 0.131], [13.698, 8.299, 3.757], [9.418, 13.584, 6.138], [1.693, 9.301, 10.874], [2.194, 5.263, 8.739], [7.733, 0.052, 13.343], [12.158, 5.672, 1.47], [12.195, 5.61, 8.74], [7.71, 7.718, 2.855], [4.448, 13.556, 11.578], [7.261, 7.919, 5.137], [0.973, 7.415, 14.039], [2.592, 2.011, 1.684], [4.562, 7.314, 10.802], [10.953, 2.465, 7.823], [8.417, 9.681, 9.205], [12.978, 5.086, 6.619], [0.023, 7.74, 11.23], [8.944, 4.549, 5.429], [5.277, 7.51, 8.578], [0.218, 4.445, 12.126]]}}, "run_times": ["melt and quench on a learned NEP in LAMMPS, and an anneal on PET-MAD-S 1.6, 6 runs (97 to 104 atoms): 726 to 1,216 s each on 4 vCPUs (AMD EPYC, Intel Xeon).", "r²SCAN+rVV10 relaxation in VASP, 6 runs (97 to 104 atoms): 976 to 2,460 s each on 16 vCPUs (AMD EPYC, Intel Xeon).", "a step, with no result, 3 runs: 87 to 125 s each on 16 vCPUs (AMD EPYC, Intel Xeon).", "r²SCAN+rVV10 elastic constants in VASP, 5 runs (97 to 104 atoms): 728 to 1,785 s each on 16 vCPUs (AMD EPYC, Intel Xeon).", "HSE06 levels in VASP, 3 runs (98 to 104 atoms): 254 to 1,384 s each on 16 vCPUs (AMD EPYC).", "r²SCAN optical spectrum in VASP, 3 runs (98 to 104 atoms): 769 to 916 s each on 16 vCPUs (AMD EPYC)."]}